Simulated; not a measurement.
{"formula": "YTi2Ga2", "space_group": "I4/mmm", "property": "a calculation that gave no result", "of": {"calculation": "magnetocrystalline anisotropy", "settings": {"functional": "r2SCAN", "self-consistent": false}}, "method": {"name": "magnetocrystalline anisotropy, for the crystal as relaxed in r²SCAN", "program": "dft"}, "notes": ["The remaining notes are on the crystal's structure and ground state.", "r²SCAN can give a metal moments that are too large, or that the real one lacks, and can choose the wrong order."], "caution": "The crystal's structure or ground state is in some doubt; see the notes after the results.", "structure": {"cell": {"a": 4.035, "c": 12.081}, "sites": [["Y", "2a", 0, 0, 0], ["Ti", "4d", 0, 0.5, 0.25], ["Ga", "4e", 0, 0, 0.3976]], "relaxed_in": "r²SCAN", "starting_structure": "a calculated one from the Alexandria database"}, "ground_state": {"method": "r²SCAN", "program": "dft", "energy_above_hull_meV_per_atom": 63, "magnetic_order": "antiferromagnetic", "kind_of_order_is_decided_in_this_method": false}, "notes_on_the_results": {"notes": ["The anisotropy is not settled, since the spins' response to spin–orbit coupling could not be solved.", "The remaining notes are on the crystal's structure and ground state.", "The magnetic order is undecided, since the lowest states are too close to rank with confidence."]}, "run_times": {"this_calculation": ["r²SCAN single point with force-theorem magnetic anisotropy, stopped by an error (10 atoms, 243 k-points, spin-polarised): 11 s on 16 vCPUs (AMD EPYC)."]}}